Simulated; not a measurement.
{"material": "amorphous SiO₂/largely crystalline HfO₂ with an oxide layer of Ba", "family": "dipole layers between amorphous silica and largely crystalline hafnia", "design": {"dopant": "Ba", "codopant": null, "share": 50}, "added_cations_1e14_per_cm2": {"Ba": 7.26}, "method": "Learned potentials made this structure. NEP89 quenched the two films, and PET-MAD relaxed them, and then, with every mass set to 25 u, melted the middle of the stack at 5000 K, held it at 3200 K for 4.5 ps, cooled it to 1400 K in 9 ps and then to 100 K, and relaxed it. r²SCAN at 500 eV (PAW, Γ point, dipole correction) then relaxed it for up to 12 steps, towards 0.12 eV/Å. Atoms tagged 0 stayed where the potentials put them, and those tagged 2 moved as one body. The undoped stacks' and crystalline oxides' values were calculated beforehand in the DFT code, with the same PAW files. A threshold shift is the vacuum step of a blank, which is the same stack with a layer of HfO₂, less this stack's.", "check_against_measurements": "This method missed its check: for six elements, differences between mean shifts were 0.32 V off, where 0.25 was allowed and predicting no change gives 0.44. That supports a large change's direction, and not its size. The other quantities are unchecked. No measured shift was compared for Ba.", "limits": "There is no silicon channel, gate metal or fixed charge, and the layer was put at the interface by hand. The potentials have no explicit long-range electrostatics. PET-MAD's energies favour large dipoles more than r²SCAN's do, so it probably exaggerates differences between layers. The slab's free faces can set its gap. The melt's height is fixed by an assumed volume for each oxide, which the added thickness mostly repeats.", "note": "This is one small glass. Its step scatters from glass to glass by 0.6 to 1.2 V, depending on the layer, so only the mean of many is a prediction. A state's shares are as the DFT code divides it among the atoms, and another division would give other shares.", "zero_of_the_shifts": "The blank only adds HfO₂ to HfO₂, which should shift nothing, yet its vacuum step lies 0.26 ± 0.05 V from that of the stack with no layer, for an unknown cause. So the zero of these shifts is unsure by about that much, and those from the blank were mostly more negative than the measured ones.", "threshold_shift_of_all_cells_V": {"mean": -1.329, "standard_error": 0.079, "cells": 126, "mean_from_the_stack_with_no_layer": -1.066}, "r2SCAN": {"vacuum_step_hafnia_less_silica_eV": -0.053, "slab_gap_eV": 3.716, "highest_filled_state_shares": {"Si": 0.0, "O": 0.95, "Hf": 0.03, "Ba": 0.02}, "lowest_empty_state_shares": {"Si": 0.04, "O": 0.47, "Hf": 0.02, "Ba": 0.47}, "threshold_shift_V": -1.475, "largest_force_left_eV_per_angstrom": 0.111, "dopants": {"Ba": {"effective_coordination_number": 4.74, "oxygen_bond_angstrom": 2.654, "share_of_its_oxygens_on_Si": 0.23, "share_of_its_oxygens_on_Hf": 0.77}}, "Si_O_Si_bridges": 46, "oxygens_on_one_Si": 4, "O_O_bonds": 0}, "structure_from_the_learned_potentials": {"cell_angstrom": [10.5, 10.5, 30.0], "elements": "Si O O O O O O O O O Si O Si O O Si Si Si O O O O Si O O O O O Si O O Si O O O Si Si O O O O O O O O Si O Si O O Si Si Si O Si Si Si Si O O Si O O Si O O O Si O O Si O O O Hf Hf Hf O O Hf Hf O O O O Hf O O O Hf O O Hf O O O Hf O O Hf Hf Hf O Hf O O O O Hf O Hf O O O Hf Hf O O O O Hf O Hf O Hf O O O O Hf O O O O O O O Hf O O O O Hf Hf O Ba Ba O Ba Ba Ba O O Ba O O Ba O O Ba", "tags": "1011111110001011000010010010010011111100010010001011111110001100110001112112111111112222111212121212212112212222211121222121221212221121112112221111111111111111", "positions_angstrom": [[6.797, 4.359, 11.785], [1.604, 3.578, 8.718], [8.854, 1.609, 9.856], [3.768, 2.309, 12.852], [7.504, 5.75, 12.283], [8.123, 9.609, 9.832], [7.166, 0.619, 11.717], [6.056, 4.62, 10.348], [5.523, 9.331, 10.582], [5.848, 6.997, 9.081], [1.526, 3.075, 7.185], [8.261, 9.441, 5.454], [8.381, 1.684, 11.417], [1.726, 1.472, 7.12], [10.469, 5.1, 10.148], [10.023, 6.647, 10.28], [8.939, 3.014, 6.1], [4.393, 4.19, 7.127], [9.164, 0.213, 7.577], [5.529, 4.785, 6.069], [3.783, 0.719, 10.773], [5.599, 0.946, 6.282], [9.341, 0.075, 5.959], [9.764, 7.082, 11.831], [7.541, 5.536, 7.638], [2.897, 3.779, 6.521], [3.964, 10.111, 13.299], [0.413, 10.182, 5.697], [8.28, 0.438, 8.897], [2.106, 6.943, 12.498], [4.138, 5.215, 8.36], [7.196, 8.347, 6.086], [0.73, 2.556, 10.858], [7.399, 8.432, 12.062], [0.642, 10.331, 10.312], [0.609, 1.053, 11.408], [1.382, 9.102, 9.511], [5.872, 3.818, 12.971], [1.435, 9.415, 7.937], [3.192, 10.084, 6.049], [8.231, 4.339, 5.397], [9.676, 1.094, 12.223], [5.116, 2.912, 7.823], [6.744, 0.899, 8.612], [8.516, 6.757, 9.704], [7.1, 5.345, 6.079], [7.702, 2.66, 7.124], [7.386, 6.855, 8.582], [2.912, 8.911, 10.014], [7.171, 6.848, 5.398], [1.145, 3.965, 10.198], [4.998, 5.723, 9.679], [3.411, 0.793, 12.408], [7.987, 3.221, 11.714], [4.186, 9.921, 9.873], [8.303, 7.153, 12.568], [7.028, 9.631, 11.029], [1.708, 10.411, 6.681], [7.702, 8.119, 7.616], [9.097, 1.572, 5.308], [4.387, 3.581, 13.654], [3.61, 4.985, 13.292], [4.488, 10.1, 8.278], [6.295, 1.896, 7.421], [0.562, 7.71, 9.669], [1.743, 0.684, 12.491], [5.653, 8.899, 6.104], [4.717, 10.113, 6.669], [10.487, 3.394, 6.611], [2.31, 4.575, 11.09], [2.987, 5.757, 11.981], [4.171, 6.267, 10.947], [4.674, 5.958, 24.691], [3.805, 3.115, 19.992], [5.352, 4.336, 19.898], [6.113, 9.462, 23.165], [9.911, 0.106, 17.238], [7.489, 4.245, 19.128], [10.149, 7.885, 19.433], [8.528, 7.749, 20.616], [1.579, 7.737, 20.258], [1.143, 2.416, 20.965], [5.352, 4.714, 17.957], [6.52, 7.148, 16.338], [2.232, 5.96, 24.64], [0.863, 2.461, 23.16], [9.925, 9.46, 24.691], [4.998, 0.711, 22.874], [1.539, 4.314, 18.577], [7.166, 5.585, 17.365], [6.064, 9.425, 21.041], [10.247, 7.711, 22.877], [7.353, 0.65, 20.339], [4.999, 7.71, 22.878], [3.826, 5.787, 20.071], [10.248, 4.211, 22.875], [6.622, 8.888, 17.489], [2.232, 2.461, 24.633], [8.626, 7.334, 14.094], [8.779, 4.209, 24.268], [6.116, 2.46, 23.17], [8.323, 4.1, 20.892], [9.925, 5.96, 24.691], [5.083, 7.609, 20.155], [0.99, 9.578, 21.066], [4.998, 4.209, 22.877], [2.274, 0.708, 22.678], [9.087, 5.875, 20.97], [0.864, 5.961, 23.165], [2.233, 9.464, 24.638], [3.526, 4.208, 24.266], [7.484, 2.463, 24.647], [7.526, 4.206, 22.684], [7.149, 7.549, 19.213], [2.176, 4.224, 20.391], [10.465, 7.5, 17.296], [7.526, 0.716, 22.684], [6.309, 0.213, 18.685], [7.525, 7.71, 22.683], [4.674, 9.46, 24.689], [3.526, 0.709, 24.263], [9.055, 2.267, 20.836], [6.113, 5.959, 23.167], [8.895, 0.868, 18.879], [3.528, 7.709, 24.267], [7.483, 9.464, 24.638], [4.879, 8.041, 18.244], [2.276, 4.212, 22.679], [1.813, 7.478, 18.242], [8.778, 7.71, 24.267], [9.927, 2.459, 24.688], [10.247, 0.71, 22.873], [5.649, 9.877, 16.087], [8.821, 9.812, 20.854], [4.674, 2.458, 24.692], [6.346, 2.546, 20.959], [0.942, 0.552, 18.617], [10.419, 0.718, 20.377], [7.484, 5.961, 24.64], [0.786, 6.529, 15.748], [6.187, 5.868, 21.058], [2.276, 7.71, 22.683], [0.863, 9.46, 23.163], [8.779, 0.71, 24.268], [3.381, 8.648, 20.245], [9.837, 3.395, 17.949], [6.278, 2.051, 16.445], [0.704, 9.29, 16.355], [3.055, 9.585, 17.383], [0.817, 8.526, 13.805], [9.53, 4.986, 14.715], [9.166, 5.964, 17.416], [9.532, 1.618, 16.146], [3.624, 0.67, 20.566], [4.438, 3.386, 15.222], [1.216, 5.938, 21.061], [5.531, 8.339, 14.13], [7.621, 4.19, 16.104], [8.691, 8.975, 17.173], [3.097, 5.426, 16.922]]}, "structure_after_r2SCAN": {"cell_angstrom": [10.5, 10.5, 30.0], "elements": "Si O O O O O O O O O Si O Si O O Si Si Si O O O O Si O O O O O Si O O Si O O O Si Si O O O O O O O O Si O Si O O Si Si Si O Si Si Si Si O O Si O O Si O O O Si O O Si O O O Hf Hf Hf O O Hf Hf O O O O Hf O O O Hf O O Hf O O O Hf O O Hf Hf Hf O Hf O O O O Hf O Hf O O O Hf Hf O O O O Hf O Hf O Hf O O O O Hf O O O O O O O Hf O O O O Hf Hf O Ba Ba O Ba Ba Ba O O Ba O O Ba O O Ba", "tags": "1011111110001011000010010010010011111100010010001011111110001100110001112112111111112222111212121212212112212222211121222121221212221121112112221111111111111111", "positions_angstrom": [[6.787, 4.343, 11.779], [1.604, 3.578, 8.718], [8.853, 1.61, 9.847], [3.709, 2.369, 12.8], [7.501, 5.732, 12.258], [8.119, 9.605, 9.821], [7.167, 0.601, 11.711], [6.046, 4.617, 10.338], [5.514, 9.333, 10.568], [5.848, 6.997, 9.081], [1.526, 3.075, 7.185], [8.261, 9.441, 5.454], [8.378, 1.668, 11.411], [1.726, 1.472, 7.12], [10.462, 5.091, 10.136], [10.025, 6.64, 10.282], [8.939, 3.014, 6.1], [4.393, 4.19, 7.127], [9.164, 0.213, 7.577], [5.529, 4.785, 6.069], [3.778, 0.751, 10.74], [5.599, 0.946, 6.282], [9.341, 0.075, 5.959], [9.75, 7.068, 11.829], [7.541, 5.536, 7.638], [2.897, 3.779, 6.521], [4.041, 10.179, 13.259], [0.413, 10.182, 5.697], [8.28, 0.438, 8.897], [2.069, 6.966, 12.465], [4.138, 5.215, 8.36], [7.196, 8.347, 6.086], [0.728, 2.553, 10.864], [7.383, 8.404, 12.026], [0.634, 10.333, 10.298], [0.615, 1.045, 11.407], [1.379, 9.098, 9.514], [5.853, 3.816, 12.958], [1.435, 9.415, 7.937], [3.192, 10.084, 6.049], [8.231, 4.339, 5.397], [9.676, 1.075, 12.208], [5.116, 2.912, 7.823], [6.744, 0.899, 8.612], [8.528, 6.752, 9.684], [7.1, 5.345, 6.079], [7.702, 2.66, 7.124], [7.386, 6.855, 8.582], [2.908, 8.92, 10.014], [7.171, 6.848, 5.398], [1.142, 3.962, 10.202], [4.994, 5.726, 9.682], [3.422, 0.832, 12.382], [7.968, 3.201, 11.699], [4.179, 9.932, 9.875], [8.284, 7.136, 12.554], [7.019, 9.619, 11.018], [1.708, 10.411, 6.681], [7.702, 8.119, 7.616], [9.097, 1.572, 5.308], [4.358, 3.607, 13.636], [3.616, 5.028, 13.272], [4.488, 10.1, 8.278], [6.295, 1.896, 7.421], [0.562, 7.705, 9.663], [1.756, 0.674, 12.476], [5.653, 8.899, 6.104], [4.717, 10.113, 6.669], [10.487, 3.394, 6.611], [2.295, 4.581, 11.097], [2.968, 5.786, 11.972], [4.147, 6.28, 10.924], [4.642, 6.064, 24.696], [3.793, 3.219, 19.98], [5.34, 4.435, 19.88], [6.081, 9.567, 23.169], [9.912, 0.22, 17.24], [7.494, 4.365, 19.125], [10.13, 7.978, 19.446], [8.518, 7.856, 20.643], [1.565, 7.849, 20.267], [1.117, 2.535, 20.951], [5.355, 4.787, 17.933], [6.51, 7.253, 16.374], [2.201, 6.066, 24.644], [0.831, 2.566, 23.164], [9.893, 9.566, 24.695], [4.966, 0.817, 22.878], [1.529, 4.416, 18.581], [7.174, 5.674, 17.373], [6.032, 9.54, 21.04], [10.215, 7.816, 22.881], [7.344, 0.765, 20.351], [4.967, 7.815, 22.882], [3.821, 5.886, 20.024], [10.217, 4.317, 22.88], [6.622, 9.005, 17.517], [2.201, 2.566, 24.637], [8.581, 7.346, 14.081], [8.747, 4.314, 24.272], [6.084, 2.566, 23.174], [8.304, 4.2, 20.908], [9.893, 6.065, 24.695], [5.072, 7.728, 20.165], [0.969, 9.683, 21.063], [4.966, 4.315, 22.881], [2.242, 0.814, 22.682], [9.063, 5.974, 20.98], [0.832, 6.067, 23.169], [2.201, 9.57, 24.642], [3.494, 4.313, 24.27], [7.452, 2.568, 24.651], [7.494, 4.311, 22.688], [7.144, 7.666, 19.233], [2.168, 4.329, 20.396], [10.466, 7.621, 17.314], [7.494, 0.821, 22.688], [6.31, 0.327, 18.684], [7.493, 7.816, 22.688], [4.642, 9.565, 24.693], [3.495, 0.814, 24.267], [9.017, 2.356, 20.853], [6.081, 6.064, 23.171], [8.897, 0.979, 18.877], [3.496, 7.814, 24.271], [7.451, 9.569, 24.642], [4.865, 8.182, 18.256], [2.244, 4.317, 22.683], [1.81, 7.596, 18.249], [8.746, 7.815, 24.271], [9.895, 2.564, 24.692], [10.215, 0.815, 22.877], [5.682, 9.979, 16.079], [8.804, 9.92, 20.857], [4.642, 2.563, 24.696], [6.327, 2.661, 20.952], [0.942, 0.661, 18.614], [10.415, 0.825, 20.377], [7.452, 6.067, 24.644], [0.79, 6.671, 15.737], [6.158, 5.971, 21.057], [2.244, 7.815, 22.687], [0.831, 9.566, 23.168], [8.747, 0.815, 24.272], [3.367, 8.75, 20.253], [9.832, 3.488, 17.989], [6.294, 2.142, 16.433], [0.701, 9.398, 16.353], [3.048, 9.75, 17.399], [0.752, 8.544, 13.832], [9.582, 5.039, 14.781], [9.178, 6.056, 17.38], [9.535, 1.734, 16.151], [3.615, 0.774, 20.586], [4.388, 3.388, 15.199], [1.211, 6.046, 21.057], [5.583, 8.386, 14.187], [7.602, 4.301, 16.088], [8.694, 9.084, 17.176], [3.114, 5.588, 16.988]]}, "run_times": ["melt and quench of 2 cells with the learned potential PET-MAD, 64 runs (160 atoms): 2,282 to 7,462 s each on 4 vCPUs (AMD EPYC, Intel Xeon).", "r²SCAN relaxation, 126 runs (160 atoms): 100 to 864 s each on 16 vCPUs (AMD EPYC, Intel Xeon).", "HSE06 single point, 4 runs (160 atoms): 441 to 710 s each on 16 vCPUs (AMD EPYC, Intel Xeon)."]}